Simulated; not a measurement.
{"formula": "Ni3Cu", "space_group": "C2/m", "property": "magnetic ground state among collinear orders", "method": {"name": "r²SCAN", "program": "dft", "known_error": "On metals of V to Ni other than oxides and halides in our tests, it told rightly whether a magnet has a net moment or is an antiferromagnet in 82 of 96, made strong magnets' net moments 14% too large on average, and gave moments to 13 of 22 that have no magnetic order."}, "notes": ["The moments are spins alone, and a site's is that within a sphere whose radius is about 0.4 of its atom's shortest bond.", "A label such as Ni1 counts that element's sites, in the structure's order.", "Moments that are too large can reverse the polarisation's sign, as they do in iron.", "In our tests r²SCAN made most magnetic metals' net moments too large, a few by over half. A weak moment can be several times too large, and even a large one may not be real."], "caution": "Some of these results are doubtful; see the notes after them.", "values": {"magnetic_order": "ferromagnetic", "kind_of_order_is_decided_in_this_method": true, "net_moment_μB_per_formula_unit": 1.94, "magnetisation_T": 0.53, "site_moments_μB": {"Ni1": 0.72, "Ni2": 0.7}, "spin_polarisation_at_fermi_level_percent": -65, "list_of_orders": [{"order": "parallel spins", "energy_meV_per_magnetic_atom": 0}, {"order": "spins opposed in none of the Ni2–Ni2 pairs at 2.45 Å, all at 2.50 Å and all of the Ni1–Ni2 pairs at 3.53 Å", "energy_meV_per_magnetic_atom": 26}, {"order": "spins opposed in all of the Ni2–Ni2 pairs at 2.45 Å, none at 2.50 Å and none of the Ni1–Ni2 pairs at 3.53 Å", "energy_meV_per_magnetic_atom": 50}]}, "structure": {"cell": {"a": 8.217, "b": 2.471, "c": 4.291, "beta": 100.14}, "sites": [["Ni", "2a", 0, 0, 0], ["Ni", "4i", 0.2522, 0, 0.7542], ["Cu", "2d", 0, 0.5, 0.5]], "relaxed_in": "r²SCAN", "starting_structure": "a calculated one from the Alexandria database"}, "ground_state": {"method": "r²SCAN", "program": "dft", "energy_above_hull_meV_per_atom": 38}, "notes_on_the_results": {"notes": ["By their coarse meshes of k-points, the list's energies can be several meV off.", "The polarisation is averaged over about 0.1 eV, and is negative since it favours the minority spin.", "Another structure of this formula, one from Alexandria in space group R-3m, lies 12 meV per atom below the crystal.", "This is the lowest state found from 15 collinear starts. The list's distances and energies, per Ni, are from rougher runs with fewer k-points, on the structure relaxed from parallel spins. With the two compared states relaxed and with the full k-points, the best other state lies 27 meV per Ni higher. The list leaves out further states, from +56 up."]}}